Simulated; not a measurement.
{"step": "HCOOH* → HCOO* + H*", "covered_by": "C*, 4 in the cell, or 4.0 a nm²", "face": "Rh(111)", "about": "Part of a network of reactions for the thermal atomic layer deposition of Rh on itself. The slab was cut from the crystal at rev-vdW-DF2's lattice (a = 3.811 Å), and is 6.6 Å thick, with its lowest 50% of atoms held. In rev-vdW-DF2's tests of this slab with Cl, CO and an adatom, a finer k-mesh than the energies' moved an energy of adsorption by up to 0.01 eV (0.6%), a wider cell (where the site was the same) by 0.04 eV (2.1%), and more held layers by 0.06 eV (3.0%), where the percentages are of those energies' mean size. The clean slab has no moment in rev-vdW-DF2, but r²SCAN+rVV10 has a magnetic state that is 3 meV an atom lower, which isn't used.", "method": "Plane-wave PAW DFT in our DFT code. rev-vdW-DF2 made the structures and vibrations, from starts that learned potentials proposed, and r²SCAN+rVV10, optB88-vdW and RPBE are single points on those structures. optB88-vdW is close kin to rev-vdW-DF2, so their agreement shows little. RPBE has no dispersion, so it binds large fragments too weakly, to the slab and to each other. A star marks what is adsorbed. Energies are electronic, with no zero-point energy unless they say so. PET-MAD ran with D3 dispersion. The slab is Rh64, with its lowest 32 atoms held, in a cell of 1.01 nm² by 25 Å, with a dipole correction. Its k-mesh is 2×2 shifted for structures and 3×3 shifted for energies, which are extrapolated from a Gaussian smearing of 0.2 eV. Each energy had a search for lower electronic states. rev-vdW-DF2's also tested for a magnet, and the other methods have spin only where it found one. In a bond or a structure the slab's atoms are marked (s) and the layer's (l), and z is from the slab's highest atom under the layer alone. Atoms count as bonded within 1.22 times the sum of their covalent radii plus 0.1 Å, and hollows of different stacking aren't told apart. Wavenumbers are with the slab held still, so by the reduced mass the stretch of a bond to one of its atoms is too low, by up to about half where that atom is much the lighter. The layer is held still too, so the stretch of a heavy atom's bond to one of its light atoms can be several times too low. The layer's copies are spectators, and whatever the equation names is added to them. Every structure has that same count, which stay whole on the slab but are arranged anew, and its energy is taken against the layer alone, as its own search arranged it, which needn't be the lowest way. What is added can squeeze the spectators into the rest of a small cell, which can cost more than on a wide face at this coverage. Only a metal atom that is added, bare or in a complex, may bond to spectators, and not if one of its ligands is their like. Any other bond to one counts as another species, and so as another step. Whether such a layer would form, or last at a process's temperature, isn't tested here. Each reactant and product is at its lowest found, in a cell of its own with the whole layer.", "the_layer_alone_in_rev-vdW-DF2": {"copies_by_their_bonds": {"C to 3 Rh": 4}}, "search": "The learned potential PET-MAD began 18 scans and 40 guesses with the bonds half made, tried tops in 112 further arrangements of the spectators, and refined the lowest. DFT tried 3 of its lowest paths, and a lower one may exist. Moves between sites, of the spectators too, are taken to be faster than the step.", "known_errors": ["Against 15 barriers of small molecules on Ru, Rh, Ir and NiAl, derived from measurements (three are those of functionals that match molecular beams, one of them RPBE), the mean absolute error was 0.41 eV (46% of the mean size) in rev-vdW-DF2, 0.50 (55%) in r²SCAN+rVV10, 0.35 (39%) in optB88-vdW and 0.16 (18%) in RPBE. On average rev-vdW-DF2 put the 7 from the gas 0.56 eV (77%) too low, the 5 splittings on the surface 0.29 eV (31%) too low and the 3 recombinations 0.28 eV (22%) too high. In rev-vdW-DF2, 29 differences between them of over 0.2 eV (0.87 on average) were 58% off, and 86% had the right sign. So rev-vdW-DF2 missed our pass mark (0.2 eV and 25%, with differences under 50% off and 85% right in sign). RPBE met it. Trends between faces are barely tested. No measured case had a halogen, a precursor or a large ligand, or was on Mo or a silicide.", "That check is of clean faces. Among spectators only two values were checked, water's binding among O on Ru and CO's barrier to burning among O on Rh (with 0.44 of a layer, against the measured 0.5), and the mean absolute error was 0.18 eV (20% of the mean size) in rev-vdW-DF2, 0.33 (37%) in r²SCAN+rVV10, 0.18 (21%) in optB88-vdW and 0.27 (30%) in RPBE. These are too few for a pass.", "A lower arrangement may exist. A fragment that is no step's reactant has seldom had such a start.", "Of 161 random states and tops on covered faces, a search twice as long from another seed found one lower by over 0.1 eV for 29 (18%), by 1.12 eV at most, and only a higher one for 25. It found one for 1 of the 2 that had none.", "In 14 random cases with no spin in the narrower cells, VASP's r²SCAN+rVV10 gave the saddles' heights over their two ends within 0.008 eV of this program's on average (1.0% of their mean size), and 0.04 eV at worst."], "outcome": "The top is a saddle that was converged on DFT's forces, with a negative curvature along its mode. DFT relaxations from its two sides gave the structures before and after it. Those could stop at 0.05 eV/Å, so either may be a shelf and no true minimum.", "top_above_the_reactants_eV": {"covered": {"rev-vdW-DF2": 0.68, "r²SCAN+rVV10": 0.7, "optB88-vdW": 0.68, "RPBE": 0.74, "range": "0.06 eV, 9% of their mean size (0.02 eV without RPBE)"}}, "top_above_the_free_molecule_eV": {"covered": {"rev-vdW-DF2": -0.12, "r²SCAN+rVV10": -0.3, "optB88-vdW": -0.16, "RPBE": 0.66, "range": "0.96 eV, 310% of their mean size (0.18 eV without RPBE)", "signs": "differ, but only by RPBE's"}, "clean": {"rev-vdW-DF2": -0.34, "r²SCAN+rVV10": -0.53, "optB88-vdW": -0.36, "RPBE": 0.38}}, "top_above_the_products_eV": {"covered": {"rev-vdW-DF2": 0.89, "r²SCAN+rVV10": 1.04, "optB88-vdW": 0.89, "RPBE": 0.78, "range": "0.26 eV, 29% of their mean size (0.15 eV without RPBE)"}, "clean": {"rev-vdW-DF2": 1.02, "r²SCAN+rVV10": 1.19, "optB88-vdW": 1.02, "RPBE": 0.88}}, "reaction_energy_eV": {"covered": {"rev-vdW-DF2": -0.21, "r²SCAN+rVV10": -0.34, "optB88-vdW": -0.22, "RPBE": -0.04, "range": "0.30 eV, 148% of their mean size (0.13 eV without RPBE)", "signs": "agree"}}, "rise_of_the_top_from_the_clean_face_eV": {"rev-vdW-DF2": 0.22, "r²SCAN+rVV10": 0.23, "optB88-vdW": 0.2, "RPBE": 0.28, "range": "0.08 eV, 34% of their mean size (0.03 eV without RPBE)", "signs": "agree"}, "rates": {"about": "By transition-state theory, at kT/h over the highest in free energy of the top and the two sides, with no tunnelling, diffusion or count of equivalent paths. Where two fragments meet, a constant is per site, and is to be multiplied by both coverages. The adsorbate's atoms vibrate harmonically on a rigid slab, with imaginary modes and those under 50 cm⁻¹ raised to that, which understates the entropy of what is loosely bound. They leave out the layer's own vibrations and the entropy of its arrangements.", "°C": [200, 300, 400], "forward": {"rev-vdW-DF2_zero_point_change_to_the_top_eV": -0.2, "rev-vdW-DF2_prefactor_over_the_top_at_300_°C_per_s": "2.7e+12", "log10_rate_constant_per_s": {"rev-vdW-DF2": [7.3, 8.2, 8.9], "r²SCAN+rVV10": [7.1, 8.0, 8.8], "optB88-vdW": [7.3, 8.2, 8.9], "RPBE": [6.6, 7.7, 8.4], "range": [0.7, 0.5, 0.5], "range_without_RPBE": [0.2, 0.2, 0.1]}}, "backward": {"rev-vdW-DF2_zero_point_change_to_the_top_eV": -0.09, "rev-vdW-DF2_prefactor_over_the_top_at_300_°C_per_s": "2.7e+13", "log10_rate_constant_per_s": {"rev-vdW-DF2": [4.8, 6.4, 7.5], "r²SCAN+rVV10": [3.2, 5.1, 6.4], "optB88-vdW": [4.7, 6.3, 7.5], "RPBE": [6.0, 7.4, 8.3], "range": [2.8, 2.3, 1.9], "range_without_RPBE": [1.6, 1.3, 1.1]}}, "from_the_gas": {"about": "Of an ideal gas that is trapped at every collision, and then either leaves or takes this step, on 15 sites a nm². It assumes a free way to where the path begins, which may be a ready hole in the layer, so the real chance may be orders of magnitude lower.", "collisions_per_site_and_s_at_10_Pa": [12000.0, 11000.0, 10000.0], "log10_chance_per_collision_if_the_way_in_is_free": {"rev-vdW-DF2": [-1.3, -1.6, -1.8], "r²SCAN+rVV10": [-0.1, -0.3, -0.6], "optB88-vdW": [-0.9, -1.3, -1.6], "RPBE": [-9.5, -8.4, -7.6], "range": [9.4, 8.1, 7.0], "range_without_RPBE": [1.2, 1.3, 1.2]}}}, "in_rev-vdW-DF2": {"apart": {"HCOOH*": "O to 1 Rh", "H*": "H to 3 Rh", "HCOO*": "O to 1 Rh (×2)"}, "along_the_path": {"before": {"eV_against_the_top_on_the_structures_mesh": -0.51, "parting_O4–H5_Å": 1.02, "bonded": "O to 1 Rh"}, "top": {"eV_against_the_top_on_the_structures_mesh": 0.0, "parting_O4–H5_Å": 1.47, "bonded": "O to 1 Rh; H to 2 Rh"}, "after": {"eV_against_the_top_on_the_structures_mesh": -0.76, "parting_O4–H5_Å": 2.4, "bonded": "O to 1 Rh (×2); H to 3 Rh"}}, "at_the_top": {"bonds_to_the_slab_Å": {"O1–Rh(s)": [2.09], "H5–Rh(s)": [1.81, 1.91]}, "own_bonds_Å": {"O1–C2": 1.27, "C2–H3": 1.11, "C2–O4": 1.27}, "bader_charge_e": -0.32, "bader_charges_e": {"O1": -1.08, "C2": 1.58, "H3": 0.09, "O4": -1.06, "H5": 0.15}, "work_function_eV": {"the_layer_alone": 5.79, "with_it": 5.5}, "wavenumbers_cm-1": "693i 68 94 138 231 306 360 627 718 786 969 1284 1314 1515 2923", "to_the_nearest_spectators_Å": ["H5–C(l) 2.85", "O1–C(l) 4.17", "O1–C(l) 4.17"], "structure_Å": "O1 0.00 0.00 2.12; C2 -0.68 0.76 2.87; H3 -0.43 0.70 3.95; O4 -1.59 1.58 2.55; H5 -2.20 1.16 1.28; Rh(s) -0.06 -0.01 0.03; Rh(s) -1.44 2.31 -0.04; Rh(s) -2.81 0.02 0.01; C(l) -2.82 -1.61 0.99; C(l) 3.95 -0.82 1.06; C(l) 2.59 3.05 0.97"}}, "doubts": ["The barrier to getting through the layer from the gas has no estimate here, and may be what limits this step."], "run_times": ["a search for a fragment's layers with the learned potential PET-MAD (78 atoms): 1,250 s on 16 vCPUs (AMD EPYC).", "anneals by molecular dynamics, and relaxations with a learned potential, and not DFT (68 atoms): 136 s on one shared H100.", "relaxations with a learned potential, and not DFT (68 atoms): 1 s on one shared H100.", "rev-vdW-DF2 relaxation of a slab in our DFT code, 4 runs (68 atoms): 26 to 57 s each on 16 vCPUs (AMD EPYC).", "rev-vdW-DF2 single point on a slab in our DFT code, with a search for lower electronic states, 4 runs (68 to 73 atoms): 36 to 1,084 s each on 16 vCPUs (AMD EPYC, Intel Xeon).", "a search for a fragment's poses with the learned potential PET-MAD (69 atoms): 564 s on 16 vCPUs (AMD EPYC).", "a search for a step's saddles with the learned potential PET-MAD, 2 runs (69 to 73 atoms): 804 to 1,594 s each on 16 vCPUs (AMD EPYC, Intel Xeon).", "a search for a fragment's poses among spectators with the learned potential PET-MAD (73 atoms): 409 s on 16 vCPUs (Intel Xeon).", "rev-vdW-DF2 search for a saddle and its ends in our DFT code, with the learned potential PET-MAD choosing the steps (73 atoms): 1,636 s on 16 vCPUs (Intel Xeon).", "r²SCAN+rVV10 single point on a slab in our DFT code, with a search for lower electronic states, 2 runs (68 to 73 atoms): 311 to 338 s each on 16 vCPUs (AMD EPYC, Intel Xeon).", "optB88-vdW single point on a slab in our DFT code, with a search for lower electronic states, 2 runs (68 to 73 atoms): 57 to 86 s each on 16 vCPUs (AMD EPYC).", "RPBE single point on a slab in our DFT code, with a search for lower electronic states, 2 runs (68 to 73 atoms): 93 to 127 s each on 16 vCPUs (Intel Xeon).", "rev-vdW-DF2 force constants of an adsorbate by finite differences in our DFT code (73 atoms): 929 s on 16 vCPUs (Intel Xeon)."]}